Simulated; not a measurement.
{"formula": "KAuTe", "space_group": "P6_3/mmc", "property": "Seebeck coefficient against doping and temperature", "of": {"carriers": "electrons"}, "method": {"name": "Boltzmann equation at a constant relaxation time, on r²SCAN's bands with spin–orbit coupling and without rVV10", "program": "The DFT code and BoltzTraP2 26.3.1", "known_error": "In our tests on six undoped semimetals at 300 K, it had the wrong sign in four, and missed the measured coefficients by 9 to 177 μV/K. In later tests with the DFT code on ScAs and WSi₂, whose bands overlap by over 1 eV, it had the right signs, and missed their small coefficients by up to 7 μV/K. In our tests on 18 doped crystals with gaps under 1 eV in r²SCAN, it missed 76 measured coefficients by 24 μV/K in the median, and nine in ten by under 100. Our checks add no k-points between the lines that a note describes, so a value can occasionally be off by several times what they show, above all where many bands cross near an edge, as in a supercell."}, "notes": ["Each mass is that of one parabolic band with as many electrons and the same conductivity or Seebeck coefficient. Those are of the electrons alone, and count the undoped crystal's own among them.", "While one sign of carrier conducts, the coefficient depends on how the relaxation time changes with energy, and not on its length. The second set of values has scattering in proportion to the density of states, which in doped crystals missed measurements by more, nearly always falling short, and sometimes had the wrong sign. Among undoped semimetals it had the measured sign in CoSi, NbP, NbAs, TaAs and ScAs, but on r²SCAN's bands not in Fe₂VAl.", "Doping only moves the Fermi level in the static crystal's bands, which is crude at 10²¹ per cm³. Phonon drag and polarons are left out, and whether the crystal can be so doped or so heated isn't calculated."], "caution": "Some of these results are doubtful; see the notes after them.", "structure": {"cell": {"a": 4.696, "c": 9.538}, "sites": [["K", "2a", 0, 0, 0], ["Au", "2c", "1/3", "2/3", 0.25], ["Te", "2d", "1/3", "2/3", 0.75]], "relaxed_in": "r²SCAN+rVV10", "starting_structure": "a measured one from the Crystallography Open Database"}, "values": {"net_doping_per_cm3": [1e+18, 1e+19, 1e+20, 1e+21], "seebeck_coefficient_microvolt_per_K": {"300 K": [-52, -61, -29, null], "600 K": [-65, -72, -56, null], "900 K": [-61, -66, -72, null]}, "seebeck_coefficient_with_scattering_by_density_of_states_microvolt_per_K": {"300 K": [-75, -51, -11, null], "600 K": [-65, -57, -19, null], "900 K": [-65, -61, -30, null]}, "seebeck_coefficient_by_axis_microvolt_per_K": {"a": {"300 K": [-53, -62, -29, null], "600 K": [-66, -73, -56, null], "900 K": [-62, -67, -72, null]}, "c": {"300 K": [91, 53, 32, null], "600 K": [109, 102, 57, null], "900 K": [122, 122, 99, null]}}, "conductivity_over_relaxation_time_1e18_per_ohm_m_s": {"300 K": [5.9, 7.0, 26, null], "600 K": [9.8, 11, 25, null], "900 K": [14, 15, 25, null]}, "conductivity_over_relaxation_time_by_axis_1e18_per_ohm_m_s": {"a": {"300 K": [8.8, 10, 39, null], "600 K": [15, 16, 37, null], "900 K": [21, 22, 37, null]}, "c": {"300 K": [0.14, 0.12, 0.074, null], "600 K": [0.18, 0.16, 0.083, null], "900 K": [0.2, 0.18, 0.099, null]}}, "undoped_seebeck_coefficient_microvolt_per_K": {"300 K": -50, "600 K": -64, "900 K": -60}, "undoped_seebeck_coefficient_with_scattering_by_density_of_states_microvolt_per_K": {"300 K": -78, "600 K": -66, "900 K": -66}, "undoped_seebeck_coefficient_by_axis_microvolt_per_K": {"a": {"300 K": -52, "600 K": -65, "900 K": -61}, "c": {"300 K": 95, "600 K": 110, "900 K": 122}}, "undoped_conductivity_over_relaxation_time_1e18_per_ohm_m_s": {"300 K": 5.8, "600 K": 9.8, "900 K": 14}, "undoped_conductivity_over_relaxation_time_by_axis_1e18_per_ohm_m_s": {"a": {"300 K": 8.6, "600 K": 15, "900 K": 21}, "c": {"300 K": 0.14, "600 K": 0.18, "900 K": 0.2}}, "undoped_carriers_of_each_sign_per_cm3": {"300 K": 1.1e+19, "600 K": 2.3e+19, "900 K": 4.1e+19}, "fermi_level_above_the_conduction_band_bottom_eV": {"300 K": [0.09, 0.11, 0.31, null], "600 K": [0.12, 0.13, 0.3, null], "900 K": [0.15, 0.16, 0.29, null]}, "conductivity_mass_in_electron_masses": {"300 K": [0.063, 0.065, 0.11, null], "600 K": [0.079, 0.081, 0.11, null], "900 K": [0.098, 0.1, 0.12, null]}, "seebeck_mass_in_electron_masses": {"300 K": [0.18, 0.18, 0.21, null], "600 K": [0.2, 0.2, 0.21, null], "900 K": [0.21, 0.21, 0.21, null]}, "highest_power_factor_over_relaxation_time_1e10_W_per_m_K2_s": {"300 K": 3.5, "600 K": 9.0, "900 K": 13}, "doping_at_that_power_factor_per_cm3": {"300 K": 3e+19, "600 K": 6e+19, "900 K": 9e+19}, "seebeck_coefficient_at_that_power_factor_microvolt_per_K": {"300 K": -53, "600 K": -72, "900 K": -73}, "overlap_of_these_bands_eV": 0.06}, "ground_state": {"method": "r²SCAN+rVV10", "program": "dft", "energy_above_hull_meV_per_atom": 0, "magnetic_order": "none"}, "notes_on_the_results": {"notes": ["The undoped crystal's own electrons and holes change the coefficient by 10 μV/K or more up to 10¹⁹ per cm³ at 300 K, up to 10¹⁹ at 600 K and up to 10²⁰ at 900 K, and the second set's often at heavier doping and lower temperature too. Those values hang on the overlap, and on giving electrons and holes the same relaxation time. r²SCAN can close a real gap.", "The bands have an overlap of 0.06 eV, against an overlap of 0.10 eV without spin–orbit coupling. A narrow gap or an overlap can change much with the method, and these results with it.", "Within 0.3 eV of their bottom, the conduction bands have minima at a point near k = (0, 0, 0.25) (2 valleys). Here k is in the reciprocal axes of the conventional cell. Valleys with a barrier of under 15 meV between them count as one. Where two bands cross, the interpolation can make the crossing look like a valley.", "The sums count the calculated bands' states within 1.2 eV of the band edges, with BoltzTraP2's limit on the Fermi function's argument (fd._FD_XMAX) set to 60. For the second set, our script finds the mean squared velocity at each energy in bins of 0.005 meV, on up to eight randomly shifted k-meshes.", "BoltzTraP2 interpolated the bands from 198 k-points that symmetry leaves distinct, and misses further points near the edges by about 3 meV. The crystal's lattice planes lie up to 9.5 Å apart, so each k-point near a band edge was put on a line of 16 across the zone, at right angles to those planes. As a check, the sums were repeated with lines of half as many, and with a Fourier series that is smoother from one line to the next, and on a coarser mesh of the interpolated bands, each time with other random shifts. That changes the given tables of Seebeck coefficients and conductivities by 3% or less, with a coefficient's size taken as at least 86 μV/K and at most 500.", "If the real crystal has a gap, even HSE06 may leave it too narrow or closed, since the structure was relaxed without one, which can move the bonds that set it.", "The undoped values hang on the overlap, and the coefficient above all on the assumption that electrons and holes have the same relaxation time.", "A null Seebeck coefficient at one doping is where the Fermi level would lie over 0.5 eV beyond the overlap, which wasn't calculated.", "The values without an axis are for grains of all orientations side by side. It can conduct under 5% as well along c as it does at best, so the coefficient there is of little use, and a few carriers of the other sign can set it.", "The highest power factor is sought among the dopings of 10¹⁷ to 10²¹ per cm³ that give the coefficient the carriers' own sign, and leave the Fermi level within 0.5 eV of the overlap. At 300, 600 and 900 K its coefficient is under 100 μV/K in size, so the carriers' own conduction of heat would leave a poor thermoelectric.", "The remaining notes are on the crystal's structure and ground state.", "The ground state's bands, in r²SCAN+rVV10, touch or overlap only slightly, and that functional can close a real gap."]}, "run_times": {"this_property": ["r²SCAN single point, 3 runs (6 atoms): from 6 s (75 k-points) to 13 s (726 k-points) on 4 vCPUs (AMD EPYC), summing to 28 s.", "r²SCAN single point with band energies, 3 runs (6 atoms, 324 k-points): from 9 s (bands at 20 k-points) to 19 s (bands at 114 k-points) on 4 vCPUs (AMD EPYC), summing to 38 s.", "r²SCAN single point with band energies (6 atoms, 324 k-points, bands at 330 k-points): 10 s on 16 vCPUs (AMD EPYC).", "r²SCAN+SOC single point with band energies, 4 runs (6 atoms, 405 k-points): from 10 s (bands at 30 k-points) to 14 s (bands at 44 k-points) on 16 vCPUs (AMD EPYC), summing to 50 s.", "r²SCAN+SOC single point with band energies (6 atoms, 405 k-points, bands at 60 k-points): 67 s on 4 vCPUs (Intel Xeon).", "BoltzTraP2, band interpolation and Boltzmann transport, 4 runs (6 atoms, 6 bands): from 16 s to 27 s (both of those: 198 irreducible k-points) on 4 vCPUs (Intel Xeon), summing to 88 s.", "BoltzTraP2, band interpolation and search for valleys (6 atoms, 6 bands, 144 irreducible k-points): 10 s on 4 vCPUs (AMD EPYC).", "Together these used 31 vCPU-minutes."]}}